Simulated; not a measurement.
{"material": "amorphous SiO₂/largely crystalline HfO₂ with an oxide layer of 50% Ag and 50% Y, at 10.9×10¹⁴ cations/cm²", "family": "thinner and thicker dipole layers between amorphous silica and largely crystalline hafnia", "design": {"dopant": "Ag", "codopant": "Y", "share": 50, "cations": 12}, "added_cations_1e14_per_cm2": {"Ag": 5.44, "Y": 5.44}, "method": "Learned potentials made this structure. NEP89 quenched the two films, and PET-MAD relaxed them, and then, with every mass set to 25 u, melted the middle of the stack at 5000 K, held it at 3200 K for 4.5 ps, cooled it to 1400 K in 9 ps and then to 100 K, and relaxed it. r²SCAN at 500 eV (PAW, Γ point, dipole correction) then relaxed it for up to 12 steps, towards 0.12 eV/Å. Atoms tagged 0 stayed where the potentials put them, and those tagged 2 moved as one body. The undoped stacks' and crystalline oxides' values were calculated beforehand in the DFT code, with the same PAW files. A threshold shift is the vacuum step of a blank, which is the same stack with a layer of HfO₂, less this stack's. The blank's layer has as many cations as this one. What HSE06 adds to the blank is taken from a blank with eight. No cell was tested for whether bonds still join the silica to the hafnia.", "check_against_measurements": "At this dose the method failed its check. With La, Al and Y, mean shifts from the blank were 0.37 V off, where predicting no shift gives 0.29, though the three came out in the measured order. From the stack with no layer, which wasn't the check's zero, they were 0.20 V off. The measured values were interpolated or scaled from other doses, and the other elements and quantities are unchecked at this one. No measured shift was compared for Ag. Measured with Y alone, in other stacks: −0.14 V for 0.1 nm of its oxide, and −0.22 V for 0.7 nm (Zheng et al., IEEE Transactions on Electron Devices, 2022).", "limits": "There is no silicon channel, gate metal or fixed charge, and the layer was put at the interface by hand. The potentials have no explicit long-range electrostatics. PET-MAD's energies favour large dipoles more than r²SCAN's do, so it probably exaggerates differences between layers. The slab's free faces can set its gap. The melt's height is fixed by an assumed volume for each oxide, which the added thickness mostly repeats.", "note": "This is one small glass. Its step scatters from glass to glass by 0.6 to 1.2 V, depending on the layer, so only the mean of many is a prediction. A state's shares are as the DFT code divides it among the atoms, and another division would give other shares.", "zero_of_the_shifts": "The blank only adds HfO₂ to HfO₂, which should shift nothing, yet its vacuum step lies 0.41 ± 0.05 V from that of the stack with no layer, for an unknown cause. So the zero of these shifts is unsure by about that much, and those from the blank were mostly more negative than the measured ones.", "threshold_shift_of_all_cells_V": {"mean": -1.019, "standard_error": 0.088, "cells": 117, "mean_from_the_stack_with_no_layer": -0.579}, "r2SCAN": {"vacuum_step_hafnia_less_silica_eV": -0.036, "slab_gap_eV": 1.697, "highest_filled_state_shares": {"O": 0.5, "Si": 0.0, "Hf": 0.02, "Y": 0.01, "Ag": 0.47}, "lowest_empty_state_shares": {"O": 0.4, "Si": 0.04, "Hf": 0.01, "Y": 0.02, "Ag": 0.53}, "threshold_shift_V": -1.489, "largest_force_left_eV_per_angstrom": 0.096, "dopants": {"Ag": {"effective_coordination_number": 2.65, "oxygen_bond_angstrom": 2.26, "share_of_its_oxygens_on_Si": 0.5, "share_of_its_oxygens_on_Hf": 0.5}, "Y": {"effective_coordination_number": 5.48, "oxygen_bond_angstrom": 2.256, "share_of_its_oxygens_on_Si": 0.56, "share_of_its_oxygens_on_Hf": 0.4}}, "Si_O_Si_bridges": 42, "oxygens_on_one_Si": 12, "O_O_bonds": 0}, "structure_from_the_learned_potentials": {"cell_angstrom": [10.5, 10.5, 30.0], "elements": "O O Si Si O O O O O Si O O O Si Si Si O O Si O Si O O Si O Si O Si O O O O O O O Si Si O Si O Si Si Si O O O Si Si O Si O O O O Si O O Si O O O O O O Si O O O O O Si O Hf O O O O Hf Hf Hf O O O O O Hf O Hf O Hf O O O O Hf Hf O O Hf O O O Hf Hf Hf O O O O Hf O O Hf O O Hf Hf O O O O O O O O Hf O Hf O O O O Hf O O O Hf Hf O Hf O O Hf O Y Y O O O O Y O Ag Ag Ag Ag Ag O O O Y Y O O O O Y Ag", "tags": "010111000101001111101011001110110110000000100001010000011011101101010011221212221111212121112222121211121222112221121122122111121112122122211212111111111111111111111111", "positions_angstrom": [[4.548, 9.423, 6.196], [9.8, 3.497, 9.274], [1.286, 8.733, 8.805], [0.391, 2.371, 9.717], [1.129, 0.396, 15.623], [3.58, 1.347, 10.601], [8.358, 1.677, 8.366], [8.595, 7.397, 7.66], [8.01, 4.345, 7.472], [4.174, 5.528, 10.028], [7.079, 8.586, 5.707], [10.255, 1.267, 10.721], [4.397, 6.359, 8.583], [4.321, 5.8, 7.087], [4.854, 6.443, 13.032], [2.832, 10.364, 10.95], [10.242, 9.396, 12.056], [8.751, 4.632, 12.534], [9.284, 5.844, 11.636], [0.946, 1.65, 8.348], [9.331, 7.305, 9.114], [2.76, 8.645, 8.118], [5.98, 1.543, 9.634], [0.388, 1.579, 14.778], [8.089, 6.135, 5.48], [7.242, 4.876, 6.127], [5.771, 5.229, 13.648], [4.513, 2.298, 9.598], [3.931, 9.369, 11.449], [6.336, 0.711, 5.224], [4.841, 6.162, 11.355], [2.573, 5.571, 10.251], [6.229, 2.314, 7.264], [6.875, 3.177, 14.816], [3.381, 6.436, 13.768], [0.662, 1.818, 6.738], [0.393, 9.435, 6.13], [3.767, 2.085, 8.198], [6.037, 2.273, 5.666], [2.039, 2.406, 6.162], [8.977, 3.139, 7.935], [6.831, 1.205, 8.264], [0.197, 0.44, 12.046], [0.237, 0.528, 5.832], [6.647, 10.227, 7.643], [4.456, 2.57, 5.525], [3.451, 2.866, 6.781], [8.756, 8.771, 11.629], [1.895, 8.942, 5.689], [1.666, 4.731, 11.295], [9.952, 2.892, 6.653], [6.951, 3.549, 5.155], [3.434, 4.455, 7.063], [9.718, 8.455, 5.537], [8.378, 7.651, 6.072], [2.383, 4.304, 12.649], [1.446, 3.255, 10.565], [3.227, 8.516, 6.544], [8.845, 7.274, 12.292], [0.43, 5.723, 11.633], [1.852, 0.481, 12.148], [3.613, 6.975, 6.216], [9.743, 2.38, 15.526], [4.594, 3.892, 9.924], [6.135, 9.835, 6.146], [8.909, 6.009, 10.021], [0.512, 7.299, 8.982], [8.875, 8.599, 9.992], [0.296, 9.447, 7.744], [5.799, 5.492, 6.52], [5.609, 3.632, 13.935], [1.656, 9.694, 10.052], [1.519, 0.162, 23.316], [5.354, 8.916, 22.836], [9.199, 3.613, 20.875], [0.15, 0.166, 24.788], [1.023, 7.131, 20.976], [9.356, 1.912, 24.416], [1.518, 7.162, 23.314], [9.356, 8.91, 24.418], [1.478, 7.0, 17.606], [6.529, 1.828, 19.188], [4.062, 0.122, 20.861], [6.372, 8.925, 19.109], [5.399, 7.165, 24.795], [7.626, 7.284, 18.933], [8.21, 0.162, 24.844], [5.2, 5.586, 20.649], [2.631, 1.912, 23.032], [10.446, 5.168, 20.756], [0.726, 4.839, 18.891], [5.453, 2.783, 12.536], [0.151, 7.165, 24.789], [8.21, 3.663, 24.843], [4.103, 8.911, 24.42], [6.767, 7.162, 23.321], [2.628, 3.564, 16.912], [0.103, 5.418, 22.831], [2.659, 0.216, 19.414], [7.879, 1.912, 23.032], [3.482, 0.415, 17.606], [1.316, 0.249, 21.209], [2.383, 3.619, 18.861], [1.518, 3.662, 23.315], [5.114, 8.851, 20.699], [8.21, 7.161, 24.845], [5.399, 0.164, 24.793], [7.879, 5.413, 23.032], [3.728, 2.399, 19.714], [5.304, 1.83, 20.732], [7.881, 8.912, 23.032], [5.399, 3.664, 24.795], [4.103, 5.412, 24.421], [8.711, 4.458, 17.17], [1.287, 1.798, 19.048], [4.104, 1.911, 24.422], [7.83, 0.163, 19.451], [6.363, 5.618, 19.004], [0.104, 8.917, 22.832], [5.353, 5.417, 22.837], [6.534, 7.163, 21.137], [0.15, 3.664, 24.787], [2.958, 3.663, 24.843], [3.689, 8.77, 19.147], [8.876, 8.738, 19.674], [10.432, 1.939, 20.63], [6.15, 3.736, 21.103], [6.768, 0.161, 23.321], [6.56, 0.109, 21.177], [1.323, 3.638, 21.14], [9.295, 0.28, 20.994], [2.958, 0.162, 24.843], [2.459, 7.249, 19.401], [0.103, 1.917, 22.83], [2.632, 8.913, 23.028], [8.685, 7.256, 17.267], [9.355, 5.412, 24.417], [6.767, 3.663, 23.321], [5.352, 1.918, 22.837], [10.139, 5.92, 17.412], [1.233, 9.189, 19.206], [2.958, 7.162, 24.842], [10.483, 9.137, 20.752], [2.631, 5.413, 23.03], [3.228, 1.554, 15.881], [3.297, 2.272, 12.799], [9.096, 1.808, 19.045], [4.15, 0.647, 14.043], [7.566, 9.716, 12.064], [5.569, 7.828, 13.345], [7.826, 3.717, 19.094], [3.944, 7.184, 21.027], [10.029, 0.527, 17.391], [1.954, 7.778, 12.681], [5.531, 10.329, 17.375], [7.303, 1.523, 16.105], [1.243, 8.901, 16.581], [0.212, 5.39, 15.504], [10.171, 1.148, 13.368], [3.442, 5.329, 19.435], [5.531, 9.821, 12.882], [2.279, 4.778, 14.949], [1.666, 2.541, 14.418], [9.043, 5.952, 19.561], [4.164, 3.406, 14.666], [7.741, 10.462, 17.404], [8.839, 4.225, 14.988], [7.432, 3.149, 11.52]]}, "structure_after_r2SCAN": {"cell_angstrom": [10.5, 10.5, 30.0], "elements": "O O Si Si O O O O O Si O O O Si Si Si O O Si O Si O O Si O Si O Si O O O O O O O Si Si O Si O Si Si Si O O O Si Si O Si O O O O Si O O Si O O O O O O Si O O O O O Si O Hf O O O O Hf Hf Hf O O O O O Hf O Hf O Hf O O O O Hf Hf O O Hf O O O Hf Hf Hf O O O O Hf O O Hf O O Hf Hf O O O O O O O O Hf O Hf O O O O Hf O O O Hf Hf O Hf O O Hf O Y Y O O O O Y O Ag Ag Ag Ag Ag O O O Y Y O O O O Y Ag", "tags": "010111000101001111101011001110110110000000100001010000011011101101010011221212221111212121112222121211121222112221121122122111121112122122211212111111111111111111111111", "positions_angstrom": [[4.548, 9.423, 6.196], [9.805, 3.473, 9.277], [1.286, 8.733, 8.805], [0.38, 2.333, 9.731], [1.216, 0.445, 15.454], [3.556, 1.367, 10.557], [8.358, 1.677, 8.366], [8.595, 7.397, 7.66], [8.01, 4.345, 7.472], [4.122, 5.52, 9.998], [7.079, 8.586, 5.707], [10.254, 1.174, 10.674], [4.397, 6.359, 8.583], [4.321, 5.8, 7.087], [4.792, 6.518, 12.976], [2.878, 10.353, 10.929], [10.298, 9.337, 12.089], [8.701, 4.588, 12.442], [9.267, 5.803, 11.577], [0.946, 1.65, 8.348], [9.336, 7.306, 9.114], [2.76, 8.645, 8.118], [5.98, 1.541, 9.624], [0.423, 1.635, 14.674], [8.089, 6.135, 5.48], [7.242, 4.876, 6.127], [5.718, 5.287, 13.536], [4.517, 2.309, 9.598], [4.053, 9.432, 11.366], [6.336, 0.711, 5.224], [4.708, 6.219, 11.315], [2.51, 5.474, 10.093], [6.229, 2.314, 7.264], [6.917, 3.221, 14.621], [3.345, 6.561, 13.761], [0.662, 1.818, 6.738], [0.393, 9.435, 6.13], [3.767, 2.085, 8.198], [6.037, 2.273, 5.666], [2.039, 2.406, 6.162], [8.977, 3.139, 7.935], [6.831, 1.205, 8.264], [0.234, 0.391, 12.019], [0.237, 0.528, 5.832], [6.647, 10.227, 7.643], [4.456, 2.57, 5.525], [3.451, 2.866, 6.781], [8.794, 8.742, 11.644], [1.895, 8.942, 5.689], [1.66, 4.72, 11.242], [9.952, 2.892, 6.653], [6.951, 3.549, 5.155], [3.434, 4.455, 7.063], [9.718, 8.455, 5.537], [8.378, 7.651, 6.072], [2.499, 4.402, 12.548], [1.413, 3.183, 10.637], [3.227, 8.516, 6.544], [8.857, 7.231, 12.257], [0.399, 5.656, 11.58], [1.883, 0.444, 12.128], [3.613, 6.975, 6.216], [9.79, 2.421, 15.45], [4.606, 3.906, 9.89], [6.135, 9.835, 6.146], [8.883, 5.995, 9.97], [0.512, 7.299, 8.982], [8.904, 8.599, 10.0], [0.296, 9.447, 7.744], [5.799, 5.492, 6.52], [5.62, 3.685, 13.787], [1.68, 9.686, 10.046], [1.592, 0.325, 23.068], [5.427, 9.079, 22.589], [9.259, 3.782, 20.663], [0.224, 0.329, 24.541], [1.089, 7.292, 20.718], [9.429, 2.075, 24.168], [1.591, 7.325, 23.067], [9.429, 9.073, 24.171], [1.582, 7.107, 17.321], [6.559, 1.945, 18.914], [4.136, 0.27, 20.634], [6.416, 9.078, 18.861], [5.472, 7.328, 24.547], [7.683, 7.448, 18.689], [8.284, 0.325, 24.597], [5.272, 5.741, 20.405], [2.704, 2.075, 22.784], [10.489, 5.332, 20.522], [0.781, 5.015, 18.664], [5.457, 2.828, 12.394], [0.225, 7.328, 24.542], [8.284, 3.826, 24.595], [4.176, 9.074, 24.172], [6.841, 7.325, 23.073], [2.671, 3.673, 16.752], [0.177, 5.581, 22.584], [2.715, 0.367, 19.215], [7.952, 2.075, 22.785], [3.577, 0.519, 17.424], [1.385, 0.395, 20.964], [2.42, 3.764, 18.697], [1.592, 3.825, 23.068], [5.179, 9.0, 20.467], [8.283, 7.324, 24.598], [5.472, 0.327, 24.546], [7.953, 5.576, 22.784], [3.775, 2.54, 19.508], [5.372, 1.973, 20.488], [7.955, 9.074, 22.785], [5.473, 3.827, 24.547], [4.176, 5.575, 24.173], [8.749, 4.609, 16.978], [1.337, 1.939, 18.816], [4.177, 2.074, 24.174], [7.902, 0.318, 19.213], [6.414, 5.788, 18.759], [0.177, 9.08, 22.585], [5.426, 5.58, 22.59], [6.593, 7.322, 20.891], [0.224, 3.826, 24.54], [3.031, 3.826, 24.595], [3.73, 8.913, 18.935], [8.914, 8.858, 19.497], [10.475, 2.097, 20.391], [6.224, 3.888, 20.835], [6.841, 0.324, 23.074], [6.632, 0.265, 20.933], [1.39, 3.804, 20.878], [9.366, 0.428, 20.745], [3.032, 0.325, 24.596], [2.539, 7.378, 19.171], [0.177, 2.08, 22.582], [2.705, 9.076, 22.781], [8.753, 7.419, 17.034], [9.428, 5.575, 24.17], [6.84, 3.826, 23.073], [5.425, 2.08, 22.589], [10.178, 6.066, 17.195], [1.267, 9.348, 18.922], [3.031, 7.325, 24.594], [10.549, 9.283, 20.504], [2.704, 5.576, 22.783], [3.28, 1.667, 15.748], [3.288, 2.32, 12.696], [9.137, 1.992, 18.829], [4.155, 0.702, 13.928], [7.644, 9.728, 12.084], [5.566, 7.868, 13.279], [7.859, 3.859, 18.896], [3.999, 7.33, 20.79], [10.182, 0.444, 17.324], [1.711, 7.976, 13.276], [5.598, 10.352, 17.089], [7.368, 1.509, 15.839], [1.395, 8.938, 16.258], [0.23, 5.486, 15.297], [10.177, 1.162, 13.289], [3.514, 5.472, 19.201], [5.577, 9.872, 12.883], [2.315, 4.857, 14.864], [1.668, 2.623, 14.284], [9.091, 6.106, 19.324], [4.193, 3.439, 14.538], [7.913, 10.53, 17.192], [8.884, 4.259, 14.858], [7.534, 2.932, 11.543]]}, "run_times": ["melt and quench of 2 cells with the learned potential PET-MAD, 64 runs (168 atoms): 2,908 to 5,626 s each on 4 vCPUs (AMD EPYC, Intel Xeon).", "r²SCAN relaxation, 120 runs (168 atoms): 112 to 866 s each on 16 vCPUs (AMD EPYC, Intel Xeon).", "HSE06 single point, 4 runs (168 atoms): 666 to 1,757 s each on 16 vCPUs (AMD EPYC, Intel Xeon)."]}